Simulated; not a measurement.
{"formula": "Sc3ZnO", "space_group": "Cmcm", "property": "Bader charges", "method": {"name": "r²SCAN, with Bader's analysis of the density", "program": "our DFT code", "known_error": "In our tests on over 100 crystals, our DFT code's and VASP's mean charges of an element differed by 0.01 e in the median, and by about 0.3 e at most, in perchlorates, where our DFT code's match a calculation with all the electrons."}, "notes": ["Sites are numbered by element in the order of the structure's list, and are given only where an element's atoms differ by 0.05 e or more.", "A Bader charge is not an oxidation state: in a salt it's usually smaller, and in an alloy it also counts how the atoms share the space.", "Our own script averages the atoms' charges, and gives any maximum of the density on a bond between two like atoms of a non-metal or metalloid to those atoms.", "Electrons between the atoms, as in an electride, count as an atom's unless the density has a maximum there."], "values": {"mean_charges_e": {"Sc": 1.25, "Zn": -2.17, "O": -1.57}, "charges_of_unlike_sites_e": {"Sc1": 0.95, "Sc2": 1.39}, "mean_basin_volumes_Å3": {"Sc": 13.4, "Zn": 30.0, "O": 12.7}}, "structure": {"cell": {"a": 3.327, "b": 11.441, "c": 8.725}, "sites": [["Sc", "4c", 0, 0.0498, 0.25], ["Sc", "8f", 0, 0.3736, 0.0526], ["Zn", "4c", 0, 0.7445, 0.25], ["O", "4a", 0, 0, 0]], "relaxed_in": "r²SCAN", "starting_structure": "a calculated one from the Open Quantum Materials Database"}, "ground_state": {"method": "r²SCAN", "program": "our DFT code", "energy_above_hull_meV_per_atom": 31, "magnetic_order": "none"}, "notes_on_the_results": {"notes": ["The remaining notes are on the crystal's structure and ground state.", "The crystal lies 31 meV per atom above another structure of this formula, one from OQMD in space group Pm-3m."]}, "run_times": {"this_property": ["Our DFT code, r²SCAN single point with Bader charges (10 atoms, 600 k-points): 34 s on 4 vCPUs (AMD EPYC)."]}}